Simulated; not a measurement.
{"fragment": "Ir(CH2CHCH2)(CO)2", "formula": "IrC5H5O2", "face": "IrSi(011)", "about": "Part of a network of reactions for the thermal atomic layer deposition of IrSi on itself. The slab was cut from the crystal at rev-vdW-DF2's lattice (a = 5.556, b = 3.295, c = 6.265 Å), and is 7.4 Å thick, with its lowest 50% of atoms held and Si outermost. In rev-vdW-DF2 it had the lowest surface energy, by only 1 to 3%, of 38 endings of 9 low-index faces that aren't polar, each in its smallest cell, at chemical potentials midway between those of the film's equilibria with its two neighbouring solids. In rev-vdW-DF2's tests of this slab with Cl, CO and an adatom, a finer k-mesh than the energies' moved an energy of adsorption by up to 0.03 eV (1.6%), and more held layers by 0.07 eV (4.1%), where the percentages are of those energies' mean size.", "method": "Plane-wave PAW DFT. rev-vdW-DF2 made the structures and vibrations, from starts that learned potentials proposed, and r²SCAN+rVV10, optB88-vdW and RPBE are single points on those structures. optB88-vdW is close kin to rev-vdW-DF2, so their agreement shows little, and RPBE has no dispersion, so it binds large fragments too weakly. A star marks what is adsorbed. Each fragment is alone in its cell on a clean face, where a film that grows is crowded and rough. Energies are electronic, with no zero-point energy unless they say so. The slab is Ir48Si48, with its lowest 48 atoms held, in a cell of 1.57 nm² by 25 Å, with a dipole correction. Its k-mesh is 2×2 shifted for structures and 2×2 shifted for energies, which are extrapolated from a Gaussian smearing of 0.2 eV. Each energy had a search for lower electronic states. rev-vdW-DF2's also tested for a magnet, and the other methods have spin only where it found one. Free molecules and solids were relaxed in rev-vdW-DF2 too, in cells and meshes of their own, and each method has one cutoff for them and the slab. Atoms count as bonded within 1.22 times the sum of their covalent radii plus 0.1 Å, and hollows of different stacking aren't told apart. Wavenumbers are with the slab held still, so by the reduced mass the stretch of a bond to one of its atoms is too low, by up to about half where that atom is much the lighter.", "search": "The learned potential PET-MAD relaxed 112 starts, which were made by docking it at random sites. It then tried 96 changes to the lowest. Another learned potential relaxed 144 more starts. DFT relaxed 6 of the proposed structures. Its state came from none of those searches' starts, but from a second search or a saddle's descent.", "known_errors": ["Against 9 binding energies of H, O and small molecules on Ru, Rh and Ir, derived from measurements, the mean absolute error was 0.33 eV (29% of the mean size) in rev-vdW-DF2, 0.49 (43%) in r²SCAN+rVV10, 0.33 (29%) in optB88-vdW and 0.29 (25%) in RPBE. In rev-vdW-DF2, all of them were too strong. RPBE's error is mostly that of NH₃ and two alkanes, which it binds too weakly or not at all. In rev-vdW-DF2, 7 differences between them of over 0.2 eV (0.61 on average) were 25% off, and 100% had the right sign. So rev-vdW-DF2 missed our pass mark (0.2 eV and 25%, with differences under 50% off and 85% right in sign). Trends between faces are barely tested. No measured case had a halogen, a precursor or a large ligand, or was on Mo or a compound.", "In all 26 whole reactions that were checked against tabulated enthalpies (of metal halides, carbonyls and RuO₄), all four methods put the way from the gaseous precursor to the film too far uphill, by a mean 1.6 to 1.9 eV a molecule (47% to 57% of the mean size). Their spread doesn't show this error, and how it's shared among the steps is unknown.", "A random 75 early fragments were searched again, about three times as hard and from another seed. In rev-vdW-DF2 that found a state over 0.1 eV lower (3% of a mean formation energy) in 6 of them, by at most 0.8 eV. The larger ones among them had had about 50 to 65 starts on PET-MAD, where later ones have 112."], "first_starts_that_became_something_else_on_PET-MAD": {"Ir(CH2CHCH2)(CO)* + CO*": 8, "Ir(CO)2* + CH2CHCH2*": 4}, "formation_energy_eV": {"reaction": "Ir(solid) + 5 CH4(g) + 2 H2O(g) → Ir(CH2CHCH2)(CO)2* + 9.5 H2(g)", "rev-vdW-DF2": 4.88, "r²SCAN+rVV10": 5.32, "optB88-vdW": 4.73, "RPBE": 6.54, "range": "1.81 eV, 34% of their mean size (0.59 eV without RPBE)", "signs": "agree"}, "in_rev-vdW-DF2": {"bonded": "Ir to 4 Ir and 2 Si; C to 1 Si; C to 1 Ir", "bonds_to_the_slab_Å": {"Ir1–Si(s)": [2.35, 2.7], "Ir1–Ir(s)": [2.83, 2.84, 2.92, 3.01], "C2–Si(s)": [2.0], "C12–Ir(s)": [2.02]}, "own_bonds_Å": {"C2–C5": 1.45, "Ir1–C7": 2.37, "C5–C7": 1.41, "Ir1–C10": 1.87, "C10–O11": 1.16, "Ir1–C12": 2.08, "C12–O13": 1.19}, "bader_charge_e": -0.89, "bader_charges_e": {"Ir1": -0.03, "C2": -0.51, "C5": -0.01, "C7": -0.1, "C10": 0.94, "O11": -1.11, "C12": 0.78, "O13": -1.12}, "work_function_eV": {"clean": 4.95, "with_it": 4.77}, "d_band_centre_of_the_bonded_atoms_when_clean_eV": -2.11, "largest_move_of_a_slab_atom_Å": 0.4, "poses_and_their_eV_above_it_on_the_structures_mesh": [["Ir to 4 Ir and 2 Si; C to 1 Si; C to 1 Ir", 0.0], ["Ir to 4 Ir and 2 Si; C to 1 Si; C to 1 Ir (×2)", 0.07], ["Ir to 2 Ir and 2 Si; C to 1 Si; C to 1 Ir and 1 Si; O to 1 Si", 0.07], ["Ir to 4 Ir and 2 Si; C to 1 Si; C to 1 Ir (×2)", 0.16], ["Ir to 2 Ir and 1 Si; C to 1 Si; C to 1 Ir and 1 Si; O to 1 Si", 0.5]], "structure_Å": "Ir1 0.00 0.00 1.09; C2 -3.82 -1.27 2.14; H3 -4.38 -2.14 2.50; H4 -4.29 -0.32 2.43; C5 -2.41 -1.38 2.47; H6 -1.99 -2.39 2.43; C7 -1.55 -0.34 2.86; H8 -2.01 0.63 3.08; H9 -0.75 -0.64 3.54; C10 1.01 1.06 2.25; O11 1.58 1.74 3.00; C12 0.55 -1.96 1.55; O13 0.60 -2.59 2.55; Si(s) 0.21 -0.06 -1.60; Ir(s) 0.85 -2.24 -0.42; Ir(s) 0.31 2.27 -0.86; Ir(s) 2.41 0.35 -0.51; Ir(s) -1.75 -1.26 -0.74; Si(s) -1.73 1.19 0.05; Si(s) -4.05 -1.46 0.16"}, "run_times": ["a search for a fragment's poses with the learned potential PET-MAD (109 atoms): 1,161 s on 16 vCPUs (AMD EPYC).", "relaxations with a learned potential, and not DFT (109 atoms): 35 s on one shared H100.", "rev-vdW-DF2 relaxation of a slab, 7 runs (96 to 109 atoms): 55 to 647 s each on 16 vCPUs (AMD EPYC, Intel Xeon).", "rev-vdW-DF2 single point on a slab, with a search for lower electronic states, 4 runs (96 to 109 atoms): 29 to 1,331 s each on 16 vCPUs (AMD EPYC, Intel Xeon).", "r²SCAN+rVV10 single point on a slab, with a search for lower electronic states, 2 runs (96 to 109 atoms): 116 to 151 s each on 16 vCPUs (AMD EPYC).", "optB88-vdW single point on a slab, with a search for lower electronic states, 2 runs (96 to 109 atoms): 31 to 44 s each on 16 vCPUs (AMD EPYC).", "RPBE single point on a slab, with a search for lower electronic states, 2 runs (96 to 109 atoms): 21 to 30 s each on 16 vCPUs (AMD EPYC).", "rev-vdW-DF2 force constants of an adsorbate by finite differences in the DFT code, 3 runs (109 atoms): 562 to 756 s each on 16 vCPUs (AMD EPYC)."]}